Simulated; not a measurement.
{"formula": "K6NpO6", "space_group": "R-3", "property": "Mössbauer parameters", "of": {"nucleus": "237Np"}, "method": {"name": "r²SCAN", "program": "dft", "known_error": "In our tests its isomer shifts missed 6 measured ones by 6 mm/s on average, of a range of 92."}, "notes": ["The parameters are for atoms at rest. They are calculated with harder PAW data than usual. Velocities are for the γ ray of 59.54 keV. They are calculated without the U, on the structure and in the magnetic order that r²SCAN+U gave. The coupling is eQVzz, for the ground level's tabulated quadrupole moment Q of +3886 mb (Stone, IAEA, INDC(NDS)-0833, 2021).", "The isomer shift is against NpAl₂, from the density at the nucleus by a straight line that is fitted to the measured shifts of 6 sites. So few sites, of which only one is in a metal, make the known error itself unsure. The one of Np(VI) was missed by 16 mm/s when it was left out of the fit. We haven't compared this nucleus's calculated couplings with measured ones.", "Spin–orbit coupling is left out, which can move the gradients at and beside Np. In our tests it moved some heavy elements' by next to nothing, and Bi's in Bi₂Se₃ by over half.", "The gradients are those of the magnetic state, whose order, uneven filling of the orbitals or slight distortion can give a site a gradient or an asymmetry that the structure's symmetry forbids.", "The line was fitted to shifts from −57 to +35 mm/s, so one outside that range may be further off.", "The remaining notes are on the crystal's structure and ground state.", "The ground state's moments on neptunium are the spins alone, without the orbital moments that spin–orbit coupling brings. The real moments on neptunium, and their order, may be quite different, or they may vanish.", "With spin–orbit coupling a gap in r²SCAN+U is usually too narrow, so it needn't be nearer the real one than the gap without.", "r²SCAN+U can choose the wrong magnetic order, or give one to a crystal that really has none."], "caution": "The crystal's structure or ground state is in some doubt; see the notes after the results.", "values": {"sites": {"Np": {"isomer_shift_mm_per_s": -59, "quadrupole_coupling_mm_per_s": null}}}, "structure": {"cell": {"a": 10.172, "c": 8.166}, "sites": [["K", "18f", 0.0476, 0.2601, 0.6626], ["Np", "3a", 0, 0, 0], ["O", "18f", 0.037, 0.1842, 0.1485]], "relaxed_in": "r²SCAN+U (U = 1 eV on Np)", "starting_structure": "a guess, made by putting other elements into another crystal's structure, and relaxing or resizing it with learned potentials"}, "ground_state": {"method": "r²SCAN+U", "program": "dft", "energy_above_hull_meV_per_atom": 0, "magnetic_order": "ferromagnetic", "kind_of_order_is_decided_in_this_method": false}, "notes_on_the_results": {"notes": ["At Np the calculation gives a quadrupole coupling eQVzz of +0.15 mm/s, from Vzz = +0.079 along c and η = 0, with Vzz in 10²¹ V/m².", "No quadrupole coupling is given as a value, since the f shell may be partly filled, and this calculation can't be relied on for which of its orbitals are filled.", "No hyperfine field is given, since at Np it usually comes mostly from the 5f electrons' orbital moment, which needs spin–orbit coupling.", "The remaining notes are on the crystal's structure and ground state.", "The magnetic order is undecided, since the lowest states are too close to rank with confidence.", "The electrons with a U may settle in several states, and this is the lowest that a search found in this cell."]}, "run_times": {"this_property": ["r²SCAN single point (13 atoms, 54 k-points, spin-polarised): 19 s on 4 vCPUs (AMD EPYC).", "r²SCAN single point (13 atoms, 176 k-points, spin-polarised): 12 s on 16 vCPUs (AMD EPYC).", "r²SCAN single point with electric field gradients (13 atoms, 176 k-points, spin-polarised, 800 eV cutoff): 62 s on 16 vCPUs (Intel Xeon).", "Together these used 21 vCPU-minutes."]}}